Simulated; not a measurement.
{"formula": "NaMgAsO4", "space_group": "I-4", "property": "effective masses", "method": {"name": "r²SCAN without spin–orbit coupling or phonons, as the bare bands' conductivity masses, averaged over each edge's carriers at 300 K", "program": "The DFT code and BoltzTraP2 26.3.1", "known_error": "We have no test on bands as narrow as its holes', whose masses depend strongly on the functional, and whose real carriers often hop as small polarons, while in our tests the electrons' masses of 12 semiconductors were 8% off HSE06's."}, "notes": ["A carrier's mass is the harmonic mean over directions.", "The distance to the next band is the least at one k-point, among the states within 0.1 eV of the edge.", "Coordinates of k are in the reciprocal axes of the conventional cell.", "The remaining notes are on the crystal's structure and ground state.", "The gap in r²SCAN is typically 20 to 30% too narrow, by our tests."], "caution": "The crystal's structure or ground state is in some doubt; see the notes after the results.", "structure": {"cell": {"a": 5.242, "c": 7.702}, "sites": [["Na", "2a", 0, 0, 0], ["Mg", "2b", 0, 0, 0.5], ["As", "2c", 0, 0.5, 0.25], ["O", "8g", 0.155, 0.2835, 0.373]], "relaxed_in": "r²SCAN", "starting_structure": "a calculated one from the Alexandria database"}, "values": {"electron_mass_mₑ": 0.49, "electron_masses_by_direction_mₑ": {"in the ab plane": 0.5, "along c": 0.47}, "electron_density_of_states_mass_mₑ": 0.49, "effective_density_of_conduction_states_at_300_K_per_cm3": 8.5e+18, "conduction_bottom_at": "Γ", "distance_to_the_next_conduction_band_eV": 4.23, "hole_mass_mₑ": 13, "hole_masses_by_direction_mₑ": {"in the ab plane": 11, "along c": 18}, "hole_density_of_states_mass_mₑ": 31, "effective_density_of_valence_states_at_300_K_per_cm3": 4.3e+21, "valence_top_at": "zone-boundary point k = (0.5, 0, 0.5)", "distance_to_the_next_valence_band_eV": 0.0}, "ground_state": {"method": "r²SCAN", "program": "dft", "energy_above_hull_meV_per_atom": 45, "magnetic_order": "none"}, "notes_on_the_results": {"notes": ["The remaining notes are on the crystal's structure and ground state.", "The crystal lies 45 meV per atom above another structure of this formula, one built by analogy with a form of NaCdAsO₄, in space group Pnma."]}, "run_times": {"this_property": ["r²SCAN single point with band energies, 6 runs (7 atoms, 72 k-points): from 7 s (bands at 3 k-points) to 36 s (bands at 320 k-points) on 4 vCPUs (Intel Xeon), summing to 2.0 min.", "BoltzTraP2, band interpolation and Boltzmann transport (7 atoms, 4 bands, 426 irreducible k-points): 26 s on 4 vCPUs (AMD EPYC).", "Together these used 9.9 vCPU-minutes."]}}